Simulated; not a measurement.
{"material": "amorphous La₀.₆Be₀.₄O₁.₃ on GaSb", "family": "amorphous insulators on silicon, germanium and other cubic channels", "design": {"channel": "GaSb", "host": "La", "guest": "Be", "share": 0.4, "nitrogen": 0}, "what": "one cell of amorphous La₀.₆Be₀.₄O₁.₃", "formula": "Be19La28O61", "method": "Quenched from the melt with the learned potential PET-MAD, which also gave the vibrations, and relaxed with its cell in r²SCAN (our DFT code). The gap with vibrations is from one snapshot, so its difference from the gap at rest is noisy. A gap is at Γ. It passes over one filled level for every 20 anions, and up to as many empty ones that are spread over fewer than ten atoms. The optical permittivity is from r²SCAN in VASP.", "check_against_measurements": {"summary": "This method failed its check, against internal photoemission from one group on 12 channels and photoemission from seven groups on silicon. Between channels, a change in the insulator's conduction edge over the channel's valence edge was 0.68 eV off (root mean square), where 0.5 was allowed and predicting no change gives 0.70. A change of insulator was 0.69 eV off for electrons, against 0.64, and 0.87 for holes, against 0.92. Without silica, both were about twice as far off as predicting no change. Against internal photoemission, the conduction edges of insulators other than silica lay 0.5 eV too low on silicon, on average, and 0.5 eV too high on germanium. Barriers for holes were 0.7 eV too high on average, and Al₂O₃'s and HfO₂'s on silicon 0.9 to 2.3 eV too high. Nine of the alloy channels weren't compared, SiGe among them. The channel's gap, which the barrier for electrons subtracts, is unchecked, as are the density, the permittivity and the bonds.", "properties": {}}, "caveats": ["By our own rule, a cell is partly crystallised if its cations' strongest Bragg peak is over half a perfect crystal's. Glassy ones have 0.15 to 0.4 of it, and some lie between.", "The hybrid's gaps of these glasses can miss those of real films by about 2 eV either way. Silica's is 9.9 eV against a measured 8.9 (Afanas'ev and Stesmans, 2000)."], "quench_ps": 14.1, "partly_crystallised": false, "density_g_cm3": 5.508, "optical_permittivity_zz": 3.862, "gap_ev": {"r2scan": 4.276, "hse06": 5.326, "dielectric_dependent_pbe0": 6.15, "dielectric_dependent_pbe0_with_vibrations": 5.632}, "cations": {"Be": {"anions_around": 3.211, "median_bond_angstrom": 1.55}, "La": {"anions_around": 7.286, "median_bond_angstrom": 2.52}}, "largest_force_left_ev_angstrom": 0.026, "structure_from_learned_potential": {"lattice_angstrom": [[11.52, 0.0, 0.0], [0.0, 11.52, 0.0], [0.0, 0.0, 11.52]], "sites_fractional": [["La", 0.0853, 0.8314, 0.2919], ["O", 0.3514, 0.247, 0.2879], ["O", 0.6847, 0.1344, 0.7459], ["La", 0.3212, 0.7107, 0.0523], ["Be", 0.3325, 0.2725, 0.6426], ["La", 0.6065, 0.847, 0.1717], ["O", 0.9734, 0.4973, 0.0332], ["La", 0.6101, 0.5248, 0.1409], ["Be", 0.4759, 0.2553, 0.3357], ["O", 0.1827, 0.2577, 0.449], ["Be", 0.5736, 0.45, 0.3839], ["O", 0.0821, 0.0805, 0.7895], ["La", 0.7545, 0.9514, 0.469], ["Be", 0.3725, 0.4547, 0.1163], ["Be", 0.5836, 0.76, 0.4876], ["Be", 0.0586, 0.6487, 0.5009], ["La", 0.9039, 0.449, 0.8298], ["La", 0.0972, 0.914, 0.5834], ["Be", 0.894, 0.3298, 0.2159], ["O", 0.5695, 0.3465, 0.2978], ["O", 0.7313, 0.9845, 0.2503], ["O", 0.0042, 0.7641, 0.4679], ["O", 0.1915, 0.8431, 0.7494], ["La", 0.0773, 0.3061, 0.0164], ["O", 0.3396, 0.4069, 0.6397], ["O", 0.4017, 0.8457, 0.1884], ["Be", 0.391, 0.4332, 0.5185], ["O", 0.1362, 0.6311, 0.6093], ["O", 0.2497, 0.42, 0.0733], ["O", 0.4661, 0.2141, 0.8893], ["O", 0.0517, 0.1076, 0.5504], ["O", 0.1456, 0.0412, 0.2935], ["O", 0.9422, 0.3565, 0.6344], ["O", 0.9209, 0.9073, 0.8958], ["La", 0.9026, 0.147, 0.6922], ["O", 0.9043, 0.6573, 0.8179], ["La", 0.1569, 0.9541, 0.925], ["O", 0.1221, 0.7591, 0.9916], ["O", 0.0285, 0.3276, 0.2279], ["Be", 0.8511, 0.4696, 0.0787], ["O", 0.5314, 0.6691, 0.9955], ["La", 0.0982, 0.5214, 0.2307], ["O", 0.2145, 0.683, 0.2371], ["La", 0.8, 0.8199, 0.7622], ["La", 0.9977, 0.1643, 0.3663], ["La", 0.6418, 0.3138, 0.8852], ["O", 0.7764, 0.4847, 0.5087], ["La", 0.8212, 0.614, 0.361], ["O", 0.5256, 0.4861, 0.8189], ["Be", 0.8234, 0.4035, 0.5984], ["O", 0.0669, 0.1089, 0.0743], ["O", 0.925, 0.9117, 0.1414], ["Be", 0.3857, 0.9508, 0.0867], ["O", 0.6062, 0.5722, 0.3458], ["O", 0.5283, 0.1417, 0.3876], ["La", 0.3679, 0.2065, 0.064], ["O", 0.2263, 0.2218, 0.9049], ["O", 0.3441, 0.6273, 0.8516], ["O", 0.9698, 0.6746, 0.2239], ["O", 0.0308, 0.5383, 0.4267], ["O", 0.67, 0.8594, 0.9415], ["O", 0.495, 0.0409, 0.1054], ["Be", 0.5924, 0.7558, 0.9148], ["O", 0.4781, 0.6908, 0.5443], ["O", 0.2087, 0.2326, 0.6735], ["O", 0.8825, 0.943, 0.6343], ["La", 0.3797, 0.6821, 0.3544], ["O", 0.9224, 0.9665, 0.3628], ["Be", 0.1809, 0.1587, 0.5522], ["La", 0.3329, 0.4137, 0.8519], ["La", 0.1281, 0.4249, 0.5781], ["La", 0.6203, 0.5607, 0.6343], ["O", 0.9138, 0.2543, 0.896], ["O", 0.3063, 0.4464, 0.4151], ["Be", 0.171, 0.1786, 0.7896], ["La", 0.656, 0.1698, 0.2062], ["O", 0.5639, 0.8395, 0.3832], ["Be", 0.8615, 0.9557, 0.2459], ["O", 0.8263, 0.4457, 0.2092], ["Be", 0.4919, 0.6107, 0.8662], ["O", 0.4725, 0.3845, 0.0556], ["O", 0.5237, 0.4222, 0.508], ["O", 0.2598, 0.8418, 0.4236], ["Be", 0.3839, 0.0653, 0.6256], ["La", 0.6189, 0.2294, 0.5696], ["O", 0.4086, 0.5654, 0.1789], ["Be", 0.1532, 0.0625, 0.1634], ["O", 0.704, 0.7508, 0.5504], ["O", 0.3743, 0.8982, 0.9541], ["La", 0.8735, 0.0691, 0.0062], ["O", 0.7528, 0.4584, 0.9894], ["O", 0.8482, 0.2049, 0.2075], ["O", 0.5661, 0.7148, 0.7883], ["O", 0.121, 0.4534, 0.8107], ["La", 0.1181, 0.6586, 0.8093], ["O", 0.7314, 0.3849, 0.7015], ["O", 0.7918, 0.1487, 0.5027], ["O", 0.2742, 0.0502, 0.5474], ["La", 0.3489, 0.0103, 0.3532], ["La", 0.5466, 0.0301, 0.8729], ["Be", 0.2764, 0.3171, 0.3756], ["O", 0.4311, 0.1909, 0.6276], ["O", 0.6877, 0.1515, 0.0068], ["O", 0.7362, 0.6939, 0.1666], ["La", 0.3845, 0.7882, 0.7001], ["O", 0.4524, 0.971, 0.69], ["O", 0.2681, 0.0223, 0.111], ["La", 0.905, 0.7352, 0.0428]]}, "structure_after_r2scan": {"lattice_angstrom": [[11.43, 0.368, -0.021], [0.368, 11.933, 0.029], [-0.021, 0.029, 11.144]], "sites_fractional": [["La", 0.0836, 0.8144, 0.26], ["O", 0.3621, 0.2081, 0.3054], ["O", 0.708, 0.1278, 0.7758], ["La", 0.3254, 0.6957, 0.0675], ["Be", 0.332, 0.2577, 0.6284], ["La", 0.5906, 0.8597, 0.1604], ["O", 0.9955, 0.4751, 0.02], ["La", 0.6373, 0.5437, 0.1591], ["Be", 0.4667, 0.2042, 0.4058], ["O", 0.1751, 0.2278, 0.4548], ["Be", 0.5646, 0.4386, 0.4127], ["O", 0.0814, 0.1285, 0.8369], ["La", 0.7345, 0.9623, 0.4479], ["Be", 0.4137, 0.4531, 0.1492], ["Be", 0.5693, 0.7846, 0.4793], ["Be", 0.0725, 0.6327, 0.4803], ["La", 0.912, 0.4742, 0.8131], ["La", 0.0889, 0.8937, 0.5485], ["Be", 0.8989, 0.3391, 0.2332], ["O", 0.5536, 0.3107, 0.4015], ["O", 0.7338, 0.9944, 0.2145], ["O", 0.0001, 0.7409, 0.4503], ["O", 0.1797, 0.8486, 0.7331], ["La", 0.0493, 0.2681, 0.0061], ["O", 0.3325, 0.3838, 0.6361], ["O", 0.369, 0.8653, 0.1527], ["Be", 0.3701, 0.4213, 0.5093], ["O", 0.1771, 0.6202, 0.5669], ["O", 0.2982, 0.4342, 0.0806], ["O", 0.4736, 0.2515, 0.8744], ["O", 0.0591, 0.085, 0.5622], ["O", 0.1472, 0.0197, 0.2841], ["O", 0.9307, 0.3386, 0.63], ["O", 0.9204, 0.9432, 0.8595], ["La", 0.9096, 0.1338, 0.7029], ["O", 0.9282, 0.6751, 0.8188], ["La", 0.1284, 0.947, 0.916], ["O", 0.127, 0.7564, 0.9911], ["O", 0.035, 0.312, 0.2284], ["Be", 0.8712, 0.474, 0.0701], ["O", 0.5358, 0.6894, 0.005], ["La", 0.105, 0.4988, 0.2153], ["O", 0.2137, 0.6561, 0.2419], ["La", 0.8012, 0.8232, 0.7401], ["La", 0.9922, 0.1462, 0.3629], ["La", 0.6604, 0.3303, 0.9008], ["O", 0.8163, 0.5393, 0.6014], ["La", 0.8361, 0.6226, 0.3841], ["O", 0.5314, 0.5012, 0.835], ["Be", 0.8144, 0.4091, 0.6083], ["O", 0.0192, 0.094, 0.0964], ["O", 0.9209, 0.889, 0.1212], ["Be", 0.3629, 0.9683, 0.0525], ["O", 0.6602, 0.5175, 0.3783], ["O", 0.5544, 0.0936, 0.3952], ["La", 0.3693, 0.2242, 0.0784], ["O", 0.2343, 0.2626, 0.9128], ["O", 0.3468, 0.6413, 0.8541], ["O", 0.9742, 0.6586, 0.2079], ["O", 0.0281, 0.5244, 0.4204], ["O", 0.6751, 0.864, 0.9389], ["O", 0.4748, 0.0439, 0.085], ["Be", 0.5973, 0.7653, 0.9144], ["O", 0.4708, 0.7308, 0.5506], ["O", 0.2318, 0.1971, 0.6799], ["O", 0.8768, 0.933, 0.612], ["La", 0.3411, 0.6495, 0.4069], ["O", 0.9203, 0.9532, 0.3494], ["Be", 0.1876, 0.1294, 0.5594], ["La", 0.3405, 0.4227, 0.8479], ["La", 0.1163, 0.4044, 0.5674], ["La", 0.6098, 0.5769, 0.6327], ["O", 0.877, 0.2762, 0.9008], ["O", 0.2807, 0.4099, 0.405], ["Be", 0.1894, 0.1919, 0.808], ["La", 0.6426, 0.1974, 0.2332], ["O", 0.5413, 0.8527, 0.3644], ["Be", 0.8596, 0.9427, 0.229], ["O", 0.8465, 0.4572, 0.2035], ["Be", 0.4925, 0.626, 0.8696], ["O", 0.5223, 0.367, 0.1225], ["O", 0.4719, 0.4961, 0.5008], ["O", 0.2416, 0.8283, 0.4089], ["Be", 0.4016, 0.0692, 0.5929], ["La", 0.6275, 0.2117, 0.5933], ["O", 0.438, 0.5664, 0.2096], ["Be", 0.1382, 0.0582, 0.1549], ["O", 0.6968, 0.7707, 0.5312], ["O", 0.3674, 0.9256, 0.9107], ["La", 0.8363, 0.0553, 0.0056], ["O", 0.7693, 0.5054, 0.9834], ["O", 0.8298, 0.2368, 0.2534], ["O", 0.567, 0.7223, 0.7888], ["O", 0.1149, 0.4696, 0.7754], ["La", 0.1405, 0.6632, 0.7883], ["O", 0.6999, 0.3751, 0.6727], ["O", 0.7932, 0.1402, 0.5075], ["O", 0.2893, 0.0196, 0.547], ["La", 0.351, 0.9818, 0.339], ["La", 0.546, 0.0569, 0.8784], ["Be", 0.2688, 0.2808, 0.3784], ["O", 0.4197, 0.1931, 0.5485], ["O", 0.6676, 0.1695, 0.0237], ["O", 0.73, 0.7099, 0.195], ["La", 0.3896, 0.8432, 0.7145], ["O", 0.4925, 0.0082, 0.6748], ["O", 0.2444, 0.0532, 0.0719], ["La", 0.8936, 0.7202, 0.036]]}, "run_times": ["r²SCAN and HSE06 on the channel's crystal in our DFT code (8 atoms): 64 s on 16 vCPUs (AMD EPYC).", "melt, quench and vibrations of the glass with PET-MAD, 6 runs (108 atoms): 2,262 to 2,686 s each on 4 vCPUs (AMD EPYC).", "r²SCAN relaxation of the glass in our DFT code, 6 runs (108 atoms): 210 to 685 s each on 16 vCPUs (AMD EPYC, Intel Xeon).", "levels of the glass in our DFT code, once with HSE06 and twice with dielectric-dependent PBE0, 6 runs (108 atoms): 259 to 440 s each on 16 vCPUs (AMD EPYC, Intel Xeon).", "melt and quench of the insulator on the channel with PET-MAD, 10 runs (261 atoms): 634 to 1,539 s each on 16 vCPUs (AMD EPYC, Intel Xeon).", "r²SCAN relaxation of the stack in our DFT code, 10 runs (261 atoms): 400 to 1,445 s each on 16 vCPUs (AMD EPYC, Intel Xeon)."]}